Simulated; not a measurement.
{"title": "Diffusion of O through CsCl-type RuSi, as an interstitial", "series": ["Light impurities in CsCl-type RuSi, between the sites", "O in silicides, between the sites"], "method": "Plane-wave PAW DFT in VASP 6.6.1, in a neutral periodic cell of the ideal crystal, of fixed size, with no spin–orbit coupling. The supercells have no spin, though PBEsol tested the guest's main structures for a moment. The learned potentials PET-OMat-S 1.0 and PET-MAD-S 1.6 proposed structures and shaped the optimiser's steps, and give none of the values. r²SCAN relaxed them with quicker settings: a coarse 2×2×2 k-mesh, a smearing of 0.2 eV, a cutoff of 400 eV, and softer PAW datasets, some with fewer semicore shells. Those also gave the guest's force constants, by central differences with the host held still. Its final energies are single points at 500 eV, with the recommended or harder datasets, on a 5×5×5 mesh in the coarse mesh's density (Harris's energy), extrapolated from a smearing of 0.1 eV to none. For those each structure was given any symmetry that it had within 0.1 Å, and stretched to those datasets' lattice, which was relaxed at 800 eV. r²SCAN+rVV10, PBEsol and RPBE gave single points at those structures on the coarse mesh, stretched to each one's own lattice (for r²SCAN+rVV10 only to first order, by the pressure), and take r²SCAN's correction for the mesh and its force constants. Each relaxed its own gases and elements.", "search": "Between them the potentials found 8 forms and tried 44 paths. r²SCAN's runs on those that could matter numbered 5 for single points, 2 for relaxations and 1 for searches for saddles. Each new saddle that converged was followed down to its ends. Twenty random cases were searched again, harder and from another seed but with the same potentials. They gave no path that was over 0.02 eV (1%) lower. The guest may push out a host atom that stays near, but the crystal has no other defect. In a real film, grain boundaries are often much faster than the lattice.", "definitions": "A migration barrier is the highest saddle of the lowest path found on which the guest can travel without end in those directions, over its lowest form. Directions are on the conventional cell's three axes. The diffusivity is a lone interstitial's, from harmonic transition-state theory for each hop found, summed over the crystal's network of them. It counts only the guest's own vibrations, and leaves out the host's, tunnelling, recrossing, expansion, melting and changes of phase. The theory fails where a barrier is under a few kT, and an error of 0.1 eV is 0.75 decades at 400 °C. The activation energy and D₀ are those of the tangent to ln D against 1/kT. The permeability is the interstitials' steady flux times a film's thickness, with 1 bar of each named gas on one side and no guest on the other. It assumes a dilute solution, surfaces in equilibrium with the gases, and that no compound of the guest forms, so under a reactive gas it's only a coefficient, to be scaled down to the guest's real activity. A relaxation volume is the defect's swelling of the crystal at a fixed shape: the rise in the cell's pressure times its volume, over the bulk modulus for an even scaling of the perfect crystal. A free crystal's can differ much where the crystal is anisotropic or its atoms shift under pressure, and a small one even in sign. The strain energy is roughly what the even swelling would release, and hasn't been taken off.", "known_errors": "The main method was set against measurements of B, C, N or O in compounds: 1 of its activation energies was off by 8% (0.17 eV too high). That had too few cases for a verdict. Any other quantity here is unchecked. In tests, a still finer mesh moved barriers by up to 0.04 eV (3%) in eight cases, harder datasets at 600 eV by up to 0.01 eV (1%) in six, and a self-consistent density by as much in five. The fine mesh's own correction can be 0.2 eV (about 10%), so the path that the coarse one chose may not be quite the lowest. The cell's size wasn't tested. Relaxation volumes come from the coarse mesh, and were up to 12% off for five interstitials, and probably about 20% for copper's vacancy, though one doubtful test gave 50%. A hop that seemed to lie well under the highest had only one single point, which can miss its top.", "host": {"name": "CsCl-type RuSi", "structure": "CsCl type", "space_group": "Pm-3m (221)", "r²SCAN lattice constants, Å": [2.916, 2.916, 2.916], "r²SCAN bulk modulus, under a uniform stretch with no relaxation, GPa": 280, "supercell": "108 sites, about 12 Å or more from their images", "formation energy, eV per atom": {"r²SCAN": -0.64, "r²SCAN+rVV10": -0.66, "PBEsol": -0.72, "RPBE": -0.61}, "r²SCAN mean Bader charges, e": {"Ru": -0.78, "Si": 0.78}}, "traps": "In r²SCAN, the Ru vacancy binds this guest by 2.47 eV. In r²SCAN, the Si vacancy binds this guest by 1.07 eV. With vacancies in equilibrium, r²SCAN has at most about 10^-6 of the guests as interstitials at 400 °C. So a measured diffusivity would be that much lower, unless the guest moves faster with vacancies, which wasn't calculated. Such traps lower the effective diffusivity, but not the steady permeation by interstitials.", "values": {"migration barrier in all three dimensions, eV": {"static": {"r²SCAN": 0.57, "r²SCAN+rVV10": 0.55, "PBEsol": 0.45, "RPBE": 0.46}, "with zero-point energies": {"r²SCAN": 0.58, "r²SCAN+rVV10": 0.56, "PBEsol": 0.43, "RPBE": 0.48}}, "agreement": "r²SCAN, r²SCAN+rVV10, PBEsol and RPBE put the lowest static barrier from 0.45 to 0.57 eV, a spread of 21% of r²SCAN's value.", "diffusivity": {"log₁₀ D, with D in m²/s": {"100 °C": {"r²SCAN": -14.8, "r²SCAN+rVV10": -14.6, "PBEsol": -12.9, "RPBE": -13.4}, "400 °C": {"r²SCAN": -11.4, "r²SCAN+rVV10": -11.3, "PBEsol": -10.3, "RPBE": -10.6}, "800 °C": {"r²SCAN": -9.8, "r²SCAN+rVV10": -9.7, "PBEsol": -9.1, "RPBE": -9.3}}, "activation energy at 400 °C, eV": {"r²SCAN": 0.57, "r²SCAN+rVV10": 0.55, "PBEsol": 0.44, "RPBE": 0.46}, "log₁₀ D₀ at 400 °C, with D₀ in m²/s": {"r²SCAN": -7.1, "r²SCAN+rVV10": -7.2, "PBEsol": -7.0, "RPBE": -7.1}}, "log₁₀ of the permeability, in atoms m⁻¹ s⁻¹": {"under O₂": {"100 °C": {"r²SCAN": -12.7, "r²SCAN+rVV10": -12.0, "PBEsol": -10.3, "RPBE": -15.6}, "400 °C": {"r²SCAN": 0.9, "r²SCAN+rVV10": 1.4, "PBEsol": 2.3, "RPBE": -0.7}, "800 °C": {"r²SCAN": 7.3, "r²SCAN+rVV10": 7.6, "PBEsol": 8.2, "RPBE": 6.3}}, "under H₂O and H₂": {"100 °C": {"r²SCAN": -41.0, "r²SCAN+rVV10": -40.3, "PBEsol": -40.6, "RPBE": -42.4}, "400 °C": {"r²SCAN": -13.6, "r²SCAN+rVV10": -13.2, "PBEsol": -13.4, "RPBE": -14.3}, "800 °C": {"r²SCAN": -0.7, "r²SCAN+rVV10": -0.5, "PBEsol": -0.6, "RPBE": -1.2}}}}, "the lowest form, in r²SCAN": {"form": "The guest lies 1.46 Å from the nearest site, which is one of Si.", "guest's nearest atoms' distances, Å": {"Si": [1.71, 1.71]}, "guest's Bader charge, e": -1.63, "guest's Bader volume, Å³": 9.3, "quanta of the guest's vibrations, meV": [27, 29, 84], "relaxation volume, Å³": 13.4, "strain energy of the fixed cell, eV": 0.12, "atoms around the guest (x y z from it, Å)": "Si -0.03 1.70 -0.12; Si -0.03 -1.70 -0.12; Ru 1.67 0.00 1.55; Ru -1.73 0.00 1.53; Ru 1.60 0.00 -1.77; Ru -1.67 0.00 -1.75; Si -0.03 -1.39 2.82; Si -0.03 1.39 2.82; Si 2.90 1.40 -0.11; Si 2.90 -1.40 -0.11; Si -2.97 -1.41 -0.11; Si -2.97 1.41 -0.11; Si -0.03 1.41 -3.04; Si -0.03 -1.41 -3.04"}, "the highest saddle for travel in all three dimensions, in r²SCAN": {"on a hop in which": "the guest moves 1.13 Å", "form": "The guest lies 1.49 Å from the nearest site, which is one of Si.", "guest's nearest atoms' distances, Å": {"Si": [1.69], "Ru": [1.97, 1.97]}, "guest's Bader charge, e": -1.47, "guest's Bader volume, Å³": 8.4, "quanta of the guest's vibrations across the path, meV": [75, 94], "relaxation volume, Å³": 13.0, "strain energy of the fixed cell, eV": 0.11, "atoms around the guest (x y z from it, Å)": "Si 0.00 -1.20 -1.20; Ru -1.88 0.42 0.42; Ru 1.88 0.42 0.42; Si 0.00 -1.11 1.91; Si 0.00 1.91 -1.11; Si 0.00 1.92 1.92; Ru 1.50 -2.50 0.43; Ru -1.50 -2.50 0.43; Ru 1.50 0.43 -2.50; Ru -1.50 0.43 -2.50; Si -2.99 -1.07 -1.07; Si 2.99 -1.07 -1.07"}, "path": {"about": "These hops can be repeated without end, with any steps between forms that differ by under 0.35 Å, which are taken to have no barrier and aren't listed. Energies here are r²SCAN's with the quicker settings, which can be 0.1 eV or more off, over form A, which is the lowest. A form with no energy wasn't fully relaxed in DFT, and its shape may be a learned potential's. A is in none of these hops, so the barrier includes their forms' height over it, and reaching them from A may cost more.", "forms": {"A": {"energy, eV": 0.0, "form": "The guest lies 1.46 Å from the nearest site, which is one of Si.", "guest's nearest atoms' distances, Å": {"Si": [1.71, 1.71]}}, "B": {"energy, eV": 0.07, "form": "The guest lies 1.6 Å from the nearest site, which is one of Si.", "guest's nearest atoms' distances, Å": {"Si": [1.76, 1.76], "Ru": [2.02, 2.02]}}}, "hops": [{"from": "B", "to": "B", "in which": "the guest moves 1.13 Å", "top, eV": 0.57}]}, "run_times": ["a perfect crystal, relaxed in r²SCAN in VASP, 4 runs (2 atoms): 43 to 171 s each on 32 vCPUs (AMD EPYC, Intel Xeon).", "a perfect crystal, relaxed in PBEsol in VASP, 3 runs (2 atoms): 35 to 61 s each on 32 vCPUs (AMD EPYC, Intel Xeon).", "a perfect crystal, relaxed in RPBE in VASP, 3 runs (2 atoms): 33 to 104 s each on 32 vCPUs (AMD EPYC, Intel Xeon).", "a perfect crystal, relaxed in r²SCAN+rVV10 in VASP, 3 runs (2 atoms): 77 to 169 s each on 32 vCPUs (AMD EPYC, Intel Xeon).", "a reference gas, relaxed in r²SCAN in VASP, with its vibrations, 3 runs (2 to 3 atoms): 197 to 478 s each on 16 vCPUs (AMD EPYC).", "a reference gas, relaxed in PBEsol in VASP, with its vibrations, 3 runs (2 to 3 atoms): 195 to 297 s each on 16 vCPUs (AMD EPYC, Intel Xeon).", "a reference gas, relaxed in RPBE in VASP, with its vibrations, 3 runs (2 to 3 atoms): 90 to 297 s each on 16 vCPUs (AMD EPYC, Intel Xeon).", "a reference gas, relaxed in r²SCAN+rVV10 in VASP, with its vibrations, 3 runs (2 to 3 atoms): 550 to 1,077 s each on 16 vCPUs (AMD EPYC).", "single points in r²SCAN and r²SCAN+rVV10 in VASP, with Bader charges by critic2, and r²SCAN's levels on the fine mesh, 4 runs (108 to 109 atoms): 2,517 to 3,813 s each on 32 vCPUs (AMD EPYC).", "a PBEsol single point in VASP, on the coarse mesh, 4 runs (108 to 109 atoms): 455 to 664 s each on 16 vCPUs (AMD EPYC, Intel Xeon).", "a RPBE single point in VASP, on the coarse mesh, 4 runs (108 to 109 atoms): 590 to 843 s each on 16 vCPUs (AMD EPYC, Intel Xeon).", "a search for forms and paths with the learned potential PET-OMat-S 1.0, which only proposes structures (109 atoms): 366 s on 8 vCPUs (Intel Xeon).", "a search for forms and paths with the learned potential PET-MAD-S 1.6, which only proposes structures (109 atoms): 519 s on 8 vCPUs (AMD EPYC).", "the choice of the next runs, with any further paths from the learned potential PET-OMat-S 1.0, 4 runs: 3 to 110 s each on 4 vCPUs (AMD EPYC).", "a r²SCAN single point in VASP, to screen a proposed structure, 5 runs (109 atoms): 389 to 716 s each on 16 vCPUs (AMD EPYC).", "a r²SCAN relaxation in VASP, with the guest's force constants, 2 runs (109 atoms): 2,356 to 2,586 s each on 32 vCPUs (AMD EPYC).", "a r²SCAN search for a saddle in VASP, with the guest's force constants and a descent to its ends (109 atoms): 2,355 s on 32 vCPUs (AMD EPYC).", "PBEsol single points in VASP, with and without spin, 2 runs (109 atoms): 1,389 to 1,628 s each on 16 vCPUs (AMD EPYC)."]}